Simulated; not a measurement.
{"formula": "PmCl3", "space_group": "P6_3/mmc", "property": "refractive index and optical absorption", "method": {"name": "r²SCAN+rVV10 by independent particles, moved to HSE06's gap, without excitons, local fields, phonons or spin–orbit coupling", "program": "our DFT code", "known_error": "We have no test with 4f electrons held in the core, and in our tests on 54 other crystals with direct gaps over 1.2 eV, it missed the refractive index measured below the gap by 3% on average."}, "notes": ["The onsets rest on HSE06's gap, which is too narrow in such halides, and leave out excitons, which lower a real edge and so take back part of that error. In our tests on five, that gap lay from 1.5 eV under the measured edge of absorption to 0.3 above it.", "The remaining notes are on the crystal's structure and ground state.", "Pm is calculated as trivalent, with its 4f electrons held in the core, so their moment and levels are left out. Its PAW file is pslibrary's, regenerated with an added f projector that was set by agreement with VASP.", "The gap in r²SCAN+rVV10 is usually too narrow, but the 4f levels that are left out, above all Pr's and Tb's, can really lie inside a wide gap, and make the real one narrower still."], "values": {"refractive_index_at_long_wavelengths": 1.73, "electronic_permittivity": 3.0, "refractive_index_at_589_nm": 1.76, "refractive_index_at_589_nm_by_polarisation": {"across c": 1.71, "along c": 1.86}, "birefringence_at_long_wavelengths": 0.14, "birefringence_at_589_nm": 0.153, "abbe_number": 35, "onset_of_direct_absorption_at_1_per_μm_eV": 5.01, "onset_above_band_gap_eV": 0.61, "onset_of_direct_absorption_at_10_per_μm_eV": 5.78, "direct_absorption_at_589_nm_per_μm": 0, "efficiency_of_an_ideal_solar_cell_0.5_μm_thick_by_direct_absorption_percent": 0.0}, "structure": {"cell": {"a": 8.931, "c": 3.749}, "sites": [["Pm", "2c", "1/3", "2/3", 0.25], ["Cl", "6h", 0.7956, 0.5912, 0.25]], "relaxed_in": "r²SCAN+rVV10", "starting_structure": "a calculated one from the Materials Project"}, "ground_state": {"method": "r²SCAN+rVV10", "program": "our DFT code", "energy_above_hull_meV_per_atom": 195, "magnetic_order_without_4f_moments": "none"}, "notes_on_the_results": {"notes": ["Every transition is moved up by 0.87 eV, which makes the least direct gap 4.41 eV, as in HSE06. That is also its band gap.", "The transition across r²SCAN+rVV10's least direct gap, at Γ, is forbidden or nearly so: its Kane energy 2|p|²/m is under 0.01 eV. The first transition at that point whose mean Kane energy is 1 eV or more lies 0.57 eV higher.", "Direct absorption that is under 1 per μm, but can still matter in a thick piece, begins at the least direct gap of 4.41 eV.", "Some polarisation reaches 1 per μm at 4.97 eV, and at 5.34 eV all of them do, a spread of 0.37 eV. By axis, it is first reached at 5.34 eV across c and 4.97 eV along c.", "Up to 11 eV, the mean ε₂, smoothed by 0.1 eV, has peaks of 0.94 at 5.9 eV, 4.0 at 6.9 eV and 6.4 at 8.7 eV.", "Local fields would lower the index and the absorption most for light polarised perpendicular to its chains. The 4f electrons of Pm are held in the core, so every transition from or to them is missing, and the real crystal can absorb light below these onsets.", "The remaining notes are on the crystal's structure and ground state.", "The crystal lies 195 meV per atom above another structure of this formula, one built by analogy with a form of CeCl₃, in space group P6_3/m."]}, "run_times": {"this_property": ["Our DFT code, HSE06 single point with band energies (8 atoms, 45 k-points, bands at 3 k-points): 17 s on 16 vCPUs (AMD EPYC).", "Our DFT code, r²SCAN+rVV10 single point with independent-particle optics (8 atoms, 128 k-points, 88 bands, k·p interpolation between the k-points): 34 s on 4 vCPUs (Intel Xeon).", "Our DFT code, r²SCAN+rVV10 single point with independent-particle optics (8 atoms, 128 k-points, 1 k-point for the optics, 32 empty bands): 15 s on 4 vCPUs (Intel Xeon).", "Together these used 7.8 vCPU-minutes."]}}